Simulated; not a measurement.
{"formula": "HfTi4Te10", "space_group": "P-3m1", "property": "band gap", "method": {"name": "HSE06, without phonons or spin–orbit coupling, but for the values that name the coupling", "program": "dft", "known_error": "In our tests HSE06 closed several narrow gaps, of up to 0.3 eV, and an optical one of 0.75 eV. A zero can also be false where the real crystal has a lower symmetry."}, "notes": ["The calculation keeps the crystal's symmetry, so it could miss a gap that needs orbitals or charges to order, or atoms to pair."], "structure": {"cell": {"a": 3.824, "c": 33.09}, "sites": [["Hf", "1a", 0, 0, 0], ["Ti", "2c", 0, 0, 0.2032], ["Ti", "2c", 0, 0, 0.4011], ["Te", "2d", "1/3", "2/3", 0.0548], ["Te", "2d", "1/3", "2/3", 0.254], ["Te", "2d", "1/3", "2/3", 0.4519], ["Te", "2d", "1/3", "2/3", 0.6496], ["Te", "2d", "1/3", "2/3", 0.8475]], "relaxed_in": "r²SCAN+rVV10", "starting_structure": "a calculated one, made by putting other elements into a structure from the Materials Project or the Crystallography Open Database and relaxing it with the learned potential PET-OMat"}, "values": {"band_gap_eV": 0.0, "band_gap_with_spin_orbit_eV": 0.0}, "ground_state": {"method": "r²SCAN+rVV10", "program": "dft", "energy_above_hull_meV_per_atom": 6, "band_gap_eV": 0.0, "band_gap_with_spin_orbit_eV": 0.0, "magnetic_order": "none"}, "notes_on_the_results": {"notes": ["When HSE06 is made self-consistent with spin–orbit coupling, there is still no gap."]}, "run_times": {"this_property": ["HSE06 single point with band energies (15 atoms, 49 k-points, bands at 3 k-points): 55 s on 16 vCPUs (Intel Xeon 6975P-C).", "HSE06 single point (15 atoms, 49 k-points): 36 s on 16 vCPUs (AMD EPYC).", "r²SCAN+SOC single point with band energies (15 atoms, 81 k-points, with a search for the band edges over many further k-points): 20 s on 16 vCPUs (Intel Xeon).", "HSE06+SOC single point with band energies (15 atoms, 49 k-points, bands at 2 k-points): 18 min on 16 vCPUs (Intel Xeon).", "r²SCAN single point (15 atoms, 36 k-points): 8 s on 4 vCPUs (Intel Xeon).", "r²SCAN single point (15 atoms, 338 k-points): 19 s on 16 vCPUs (Intel Xeon).", "r²SCAN single point with band energies (15 atoms, 144 k-points, bands at 76 k-points): 24 s on 16 vCPUs (Intel Xeon).", "Together these used 5.4 vCPU-hours."]}}